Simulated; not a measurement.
{"material": "amorphous Ti₇₃Ta₁₄Zn₁₃ oxide", "family": "optical oxide films and glasses", "design": {"base": "Ti", "second": "Ta", "second_percent": 14, "third": "Zn", "third_percent": 13, "fourth": null, "fourth_percent": 0}, "nominal_atomic_percent": {"O": 65.99, "Ta": 4.76, "Ti": 24.83, "Zn": 4.42}, "method": "One cell of this glass, which learned potentials quenched from the melt and DFT then relaxed. One cell's values scatter about the glass's. Springs kept the hot anions from pairing. So fast a quench leaves more disorder than a real glass has, and the composition may really crystallise or unmix. VASP then calculated the cells in r²SCAN+rVV10 at one k-point, without spin. A learned potential proposes how the ions follow a strain or a field, and directions in which it slides are pinned. That can leave one cell's modulus a fifth too high. The moduli are Voigt's averages, an upper bound. Neighbours are counted within 1.32 times the cation's usual distance to its three nearest anions, and their means are over the cations. The mean bond length averages each kind of bond's median. The formation energy is from the elements' crystals and molecules, with no correction. The electrons' responses are plain r²SCAN's. The spectrum is of independent electrons on a finer mesh, with the empty bands raised by HSE06's shift. Tauc's line is fitted where α is 30,000 to 200,000 per cm, and no gap is given where it ends well below the cells' lowest transitions. The index is at 633 nm, from ε∞ in a finite field, with that spectrum's dispersion.", "check_against_measurements": {"summary": "Against measurements on dense films and bulk glasses of oxides and oxynitrides, this method's mean error, and its root-mean-square error in a change, were: density 1% low and 5% (45 cases); Young's modulus 18% low and 21% (29 cases); index 1% high and 3% (34 cases); dielectric constant κ 3% low and 37% (76 cases); Tauc gap 13% low and 23% (31 cases, and 1 with no value). Over amorphous materials of all sorts, they were 1% high and 2% for 50 bond lengths, and 1% high and 13% for 53 coordination numbers. No formation energy or thermal conductivity was compared.", "properties": {"density": {"bar": "met", "least_change_taken_as_resolved": "12%"}, "Young's modulus": {"bar": "missed, with an error in a change of 21% (23% among films), against a bar of 11% and 64% for predicting no change", "least_change_taken_as_resolved": "26%"}, "refractive index": {"bar": "missed, with an error in a change of 4.1% among films, against a bar of 3.5% and 19% for predicting no change", "least_change_taken_as_resolved": "7%"}, "dielectric constant κ": {"bar": "missed, with an error in a change of 37% (45% among films), against a bar of 15% and 90% for predicting no change", "least_change_taken_as_resolved": "57%"}, "Tauc gap": {"bar": "missed, with an error in a change of 23%, against a bar of 9% and 39% for predicting no change", "least_change_taken_as_resolved": "26%"}, "mean bond length": {"bar": "missed, with an error in a change of 2.7% among films, against a bar of 2% and 22% for predicting no change", "least_change_taken_as_resolved": "4%"}, "mean coordination number": {"bar": "missed, with an error in a change of 13% (15% among films), against a bar of 10% and 69% for predicting no change", "least_change_taken_as_resolved": "17%"}}}, "atoms_in_the_cell": {"O": 65, "Ta": 4, "Ti": 25, "Zn": 5}, "density_g_per_cm3": 4.882, "youngs_modulus_gpa": 134.017, "mean_coordination": 5.706, "mean_bond_length_angstrom": 1.967, "formation_energy_ev_per_atom": -3.088, "bulk_modulus_gpa": 110.982, "shear_modulus_gpa": 51.595, "failures": [], "structure_from_the_learned_potential": {"cubic_cell_side_angstrom": 10.384, "positions_angstrom": {"O": [[4.624, 7.651, 9.603], [0.312, 2.679, 0.906], [7.543, 1.366, 0.24], [5.057, 6.462, 4.622], [4.644, 3.35, 3.554], [5.954, 1.455, 5.212], [1.459, 7.952, 10.167], [5.405, 3.497, 0.929], [2.636, 0.535, 6.414], [9.133, 9.472, 10.126], [2.511, 5.302, 4.3], [8.075, 6.947, 4.064], [7.131, 4.605, 9.574], [7.881, 5.351, 6.846], [4.697, 2.692, 8.588], [5.171, 8.727, 2.835], [9.837, 0.816, 2.265], [9.806, 8.621, 3.8], [10.352, 4.551, 9.389], [0.524, 2.706, 6.23], [3.462, 5.536, 6.527], [6.855, 4.515, 3.064], [1.316, 7.313, 2.972], [8.431, 0.218, 5.264], [1.27, 5.698, 0.658], [0.55, 2.491, 3.722], [2.18, 7.288, 7.816], [3.902, 8.282, 6.476], [7.811, 9.335, 2.206], [3.786, 6.439, 1.763], [6.4, 9.03, 5.281], [7.573, 1.569, 3.006], [0.028, 5.893, 5.057], [2.597, 3.802, 1.997], [1.413, 8.081, 5.602], [2.964, 1.348, 1.084], [0.506, 9.547, 7.769], [5.233, 5.232, 8.049], [7.669, 7.531, 9.284], [5.401, 10.31, 7.726], [6.581, 6.673, 1.191], [2.151, 2.762, 8.5], [5.962, 7.471, 7.533], [10.036, 6.959, 8.595], [2.817, 1.47, 3.537], [8.867, 8.092, 6.447], [8.449, 2.986, 4.801], [0.796, 0.495, 0.034], [8.462, 4.024, 1.169], [7.704, 9.737, 7.944], [3.3, 3.122, 5.983], [3.029, 5.348, 9.105], [3.752, 9.298, 1.008], [1.72, 9.918, 2.245], [7.232, 2.001, 7.569], [3.225, 9.243, 4.175], [5.193, 1.016, 2.278], [2.951, 9.871, 8.749], [0.679, 0.279, 4.714], [5.972, 4.063, 5.499], [1.076, 5.03, 7.332], [0.153, 5.005, 2.725], [9.661, 2.025, 8.856], [6.292, 9.259, 0.274], [9.232, 6.974, 1.484]], "Ta": [[5.0, 7.75, 1.15], [2.123, 9.589, 0.023], [9.351, 8.64, 8.259], [2.143, 5.652, 2.379]], "Ti": [[1.238, 1.529, 2.156], [6.802, 0.557, 6.578], [6.859, 0.409, 1.66], [6.995, 5.893, 8.304], [9.495, 1.216, 0.018], [8.126, 8.209, 0.753], [1.231, 9.07, 3.956], [8.231, 8.687, 4.933], [3.678, 10.255, 2.678], [1.887, 1.77, 5.269], [6.187, 8.906, 8.705], [4.832, 8.219, 4.804], [1.22, 6.136, 9.165], [6.441, 2.758, 4.03], [6.807, 4.727, 1.279], [4.151, 6.797, 7.897], [1.593, 6.17, 5.983], [4.038, 2.693, 1.857], [0.53, 3.252, 8.043], [4.163, 4.466, 5.044], [10.164, 4.395, 0.871], [9.289, 1.346, 3.985], [9.765, 6.761, 3.27], [3.577, 3.997, 7.967], [2.204, 9.119, 7.013]], "Zn": [[7.674, 3.504, 6.574], [10.132, 4.051, 4.662], [6.904, 5.694, 4.829], [6.518, 2.713, 9.347], [3.8, 1.104, 7.98]]}}, "structure_relaxed_by_dft": {"cubic_cell_side_angstrom": 10.379, "positions_angstrom": {"O": [[4.631, 7.646, 9.595], [0.371, 2.704, 0.908], [7.533, 1.346, 0.252], [5.056, 6.453, 4.619], [4.644, 3.349, 3.554], [5.951, 1.45, 5.213], [1.462, 7.939, 10.156], [5.433, 3.473, 0.937], [2.62, 0.533, 6.402], [9.134, 9.44, 10.117], [2.509, 5.326, 4.305], [8.057, 6.948, 4.046], [7.142, 4.613, 9.582], [7.863, 5.358, 6.823], [4.689, 2.693, 8.573], [5.169, 8.741, 2.834], [9.819, 0.849, 2.244], [9.796, 8.613, 3.802], [10.353, 4.557, 9.381], [0.514, 2.702, 6.229], [3.471, 5.531, 6.525], [6.858, 4.509, 3.072], [1.314, 7.325, 2.959], [8.424, 0.221, 5.255], [1.286, 5.689, 0.652], [0.565, 2.504, 3.73], [2.177, 7.284, 7.8], [3.896, 8.268, 6.466], [7.824, 9.309, 2.217], [3.788, 6.443, 1.768], [6.385, 9.027, 5.289], [7.562, 1.552, 3.021], [0.029, 5.901, 5.058], [2.612, 3.808, 2.007], [1.415, 8.081, 5.59], [2.958, 1.35, 1.07], [0.494, 9.542, 7.736], [5.235, 5.221, 8.042], [7.667, 7.531, 9.274], [5.384, 10.305, 7.733], [6.591, 6.665, 1.196], [2.145, 2.747, 8.495], [5.959, 7.465, 7.527], [10.034, 6.95, 8.567], [2.826, 1.474, 3.518], [8.849, 8.086, 6.432], [8.442, 2.979, 4.803], [0.776, 0.491, 0.025], [8.467, 3.968, 1.179], [7.687, 9.731, 7.938], [3.262, 3.128, 5.953], [3.031, 5.354, 9.091], [3.765, 9.302, 0.993], [1.723, 9.917, 2.223], [7.222, 2.0, 7.582], [3.221, 9.248, 4.173], [5.19, 1.014, 2.279], [2.934, 9.858, 8.748], [0.674, 0.286, 4.667], [5.954, 4.052, 5.506], [1.103, 5.011, 7.326], [0.159, 5.007, 2.723], [9.645, 2.052, 8.883], [6.301, 9.243, 0.284], [9.236, 6.941, 1.483]], "Ta": [[5.01, 7.748, 1.148], [2.111, 9.584, 0.042], [9.334, 8.632, 8.243], [2.141, 5.657, 2.378]], "Ti": [[1.245, 1.537, 2.161], [6.793, 0.557, 6.595], [6.863, 0.39, 1.675], [6.994, 5.892, 8.302], [9.495, 1.238, 0.056], [8.138, 8.19, 0.751], [1.232, 9.062, 3.938], [8.217, 8.684, 4.916], [3.692, 10.242, 2.667], [1.905, 1.798, 5.258], [6.17, 8.899, 8.707], [4.821, 8.219, 4.813], [1.217, 6.145, 9.161], [6.43, 2.74, 4.023], [6.822, 4.718, 1.289], [4.15, 6.787, 7.894], [1.613, 6.176, 5.985], [4.031, 2.686, 1.851], [0.519, 3.248, 8.042], [4.171, 4.479, 5.021], [10.16, 4.4, 0.867], [9.282, 1.354, 3.997], [9.758, 6.757, 3.277], [3.556, 3.997, 7.955], [2.193, 9.128, 7.008]], "Zn": [[7.646, 3.501, 6.576], [10.135, 4.051, 4.683], [6.907, 5.693, 4.853], [6.499, 2.717, 9.368], [3.773, 1.107, 7.988]]}}, "run_times": ["melt and quench on the learned potential PET-MAD-S 1.6 (with VASP's single points, to correct its pressure), 6 runs (97 to 101 atoms): 7,579 to 8,057 s each on 4 vCPUs (AMD EPYC).", "r²SCAN+rVV10 relaxation in VASP, 6 runs (97 to 101 atoms): 497 to 3,652 s each on 16 vCPUs (AMD EPYC, Intel Xeon).", "r²SCAN response to a field in VASP, 4 runs (97 to 101 atoms): 1,186 to 1,899 s each on 16 vCPUs (AMD EPYC, Intel Xeon).", "r²SCAN+rVV10 force constants in VASP, 4 runs (97 to 101 atoms): 1,272 to 3,764 s each on 16 vCPUs (AMD EPYC).", "r²SCAN+rVV10 elastic constants in VASP, 6 runs (97 to 101 atoms): 2,210 to 6,955 s each on 16 vCPUs (AMD EPYC).", "HSE06 levels in VASP, 4 runs (97 to 101 atoms): 186 to 1,175 s each on 16 vCPUs (AMD EPYC, Intel Xeon).", "r²SCAN optical spectrum in VASP, 4 runs (97 to 101 atoms): 517 to 1,228 s each on 16 vCPUs (AMD EPYC, Intel Xeon)."]}